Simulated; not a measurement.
{"title": "Ta dissolved in NbAl₃", "series": ["Guests in NbAl₃, on the Al site", "Guests in NbAl₃, on the Nb site", "Ta in intermetallic compounds, on a host atom's site"], "method": "Plane-wave PAW DFT in our DFT code, in a neutral periodic cell of the ideal crystal, of fixed size, at 0 K, with no zero-point energy or spin–orbit coupling. The learned potential PET-OMat-S 1.0 proposed starting structures, and gives none of the values. r²SCAN relaxed them with quicker settings: a 2×2×2 k-mesh, a smearing of 0.2 eV, coarser grids, larger cores for a host's late metals, and plane waves that fade out around 390 eV. r²SCAN's energies are single points at those structures, on a 6×6×5 mesh (interpolated from a coarser one) with that cutoff at 390 eV and a search for lower electronic and magnetic states, and are extrapolated from a smearing of 0.1 eV to none. PBEsol, RPBE and optB86b-vdW gave single points on the coarse mesh, with spin only where r²SCAN has moments and with those structures stretched to each one's own lattice, and take r²SCAN's correction for the mesh. Tantalum has 13 valence electrons.", "definitions": "A solution energy is that of putting one guest atom in the crystal, and is positive where that costs energy. The guest comes from body-centred cubic Ta. A removed host atom goes to a reservoir at either of two limits. Each is where the host meets that pure element (body-centred cubic Nb; face-centred cubic Al) or, if that comes first, where the other element's vacancies cost nothing. Each method has its own limits, which are named as in r²SCAN. These are outer bounds, which ignore antisites, the host's other compounds and any that the guest would form. A relaxation volume is by how much the defect would swell the crystal at a fixed shape (which the bulk modulus also assumes), from the cell's pressure. The strain energy is roughly what that swelling would take off the solution energy, and hasn't been taken off. A route's highest saddle includes the making of any vacancy, and so is its activation energy in equilibrium, along its easiest direction. Routes and sites that aren't listed aren't compared, and may be lower.", "known_errors": "These solution energies haven't been checked against measurements. In compounds, activation energies were on average 51% off the measured ones, and 9 of 10 were too high. That misses our mark for the values. In tests, a final mesh 1.6 times as dense moved 9 solution energies by 0.03 eV on average (0.9% of their size, and 0.06 eV at most). Cells of twice the size moved 15 solution energies by 0.05 eV on average (1.4% of their size, and 0.19 eV at most). VASP in our DFT code's place moved 9 solution energies by 0.01 eV on average (0.3% of their size, and 0.03 eV at most).", "doubts": ["Some of these results are doubtful; see the notes after them."], "host": {"name": "NbAl₃", "structure": "TiAl₃ type", "space_group": "I4/mmm (139)", "r²SCAN lattice constants, Å": [3.835, 3.835, 8.579], "r²SCAN bulk modulus, GPa": 136, "supercell": "108 sites, at least 11.5 Å from their images", "formation energy, eV per atom": {"r²SCAN": -0.48, "PBEsol": -0.42, "RPBE": -0.42, "optB86b-vdW": -0.42}, "r²SCAN mean Bader charges, e": {"Nb": -0.58, "Al": 0.19}, "r²SCAN chemical potentials, in eV from the pure elements'": {"Nb-rich": {"Nb": 0.0, "Al": -0.64}, "Al-rich": {"Nb": -1.93, "Al": 0.0}}}, "sites": {"on the Nb site": {"solution energy, eV": {"against pure Nb": {"r²SCAN": 0.43, "PBEsol": 0.41, "RPBE": 0.42, "optB86b-vdW": 0.41}, "Nb-rich": {"r²SCAN": 0.43, "PBEsol": 0.41, "RPBE": 0.42, "optB86b-vdW": 0.41}, "Al-rich": {"r²SCAN": -1.49, "PBEsol": -1.29, "RPBE": -1.25, "optB86b-vdW": -1.27}}, "agreement": "r²SCAN, PBEsol, RPBE and optB86b-vdW put its value against pure Nb from 0.41 to 0.43 eV, a spread of 5% of r²SCAN's value.", "in r²SCAN": {"guest's nearest atoms' distances, Å": {"Al": [2.71, 2.71, 2.71, 2.71, 2.87, 2.87, 2.87, 2.87, 2.87, 2.87, 2.87, 2.87]}, "guest's Bader charge, e": -1.19, "guest's Bader volume, Å³": 23.9, "guest's moment, μB": 0.0, "relaxation volume, Å³": -0.5, "those distances in the perfect crystal, Å": {"Al": [2.71, 2.71, 2.71, 2.71, 2.88, 2.88, 2.88, 2.88, 2.88, 2.88, 2.88, 2.88]}, "guest's distance from the site, Å": 0.0, "largest move of a host atom, Å": 0.01, "strain energy of the fixed cell, eV": 0.0, "atoms around the guest (x y z from it, Å)": "Al -1.92 -1.92 0.00; Al 1.92 -1.92 0.00; Al -1.92 1.92 0.00; Al 1.92 1.92 0.00; Al -1.91 0.00 2.14; Al 0.00 -1.91 2.14; Al 0.00 -1.91 -2.14; Al 1.92 0.00 2.14; Al 0.00 1.92 2.14; Al -1.91 0.00 -2.14; Al 1.92 0.00 -2.14; Al 0.00 1.92 -2.14"}}, "on the Al site": {"solution energy, eV": {"against pure Al": {"r²SCAN": 1.37, "PBEsol": 1.38, "RPBE": 1.3, "optB86b-vdW": 1.37}, "Nb-rich": {"r²SCAN": 0.72, "PBEsol": 0.82, "RPBE": 0.74, "optB86b-vdW": 0.81}, "Al-rich": {"r²SCAN": 1.37, "PBEsol": 1.38, "RPBE": 1.3, "optB86b-vdW": 1.37}}, "agreement": "r²SCAN, PBEsol, RPBE and optB86b-vdW put its value against pure Al from 1.30 to 1.38 eV, a spread of 6% of r²SCAN's value.", "in r²SCAN": {"guest's nearest atoms' distances, Å": {"Nb": [2.78, 2.78, 2.78, 2.78], "Al": [2.88, 2.88, 2.88, 2.88, 2.88, 2.88, 2.88, 2.88]}, "guest's Bader charge, e": -0.18, "guest's Bader volume, Å³": 19.4, "guest's moment, μB": 0.0, "relaxation volume, Å³": 5.2, "those distances in the perfect crystal, Å": {"Nb": [2.71, 2.71, 2.71, 2.71], "Al": [2.88, 2.88, 2.88, 2.88, 2.88, 2.88, 2.88, 2.88]}, "guest's distance from the site, Å": 0.0, "largest move of a host atom, Å": 0.07, "strain energy of the fixed cell, eV": 0.01, "atoms around the guest (x y z from it, Å)": "Nb -1.97 1.97 0.00; Nb -1.97 -1.97 0.00; Nb 1.97 1.97 0.00; Nb 1.97 -1.97 0.00; Al -1.95 0.00 -2.12; Al 0.00 1.95 2.12; Al -1.95 0.00 2.12; Al 0.00 1.95 -2.12; Al 1.95 0.00 2.12; Al 0.00 -1.95 2.12; Al 1.95 0.00 -2.12; Al 0.00 -1.95 -2.12", "each Wyckoff site's energy over the lowest, with the quicker settings, eV": [["2b", 0.0], ["4d", 0.47]]}}}, "compared": {"Nb-rich": {"lowest of these sites": {"r²SCAN": "Nb site", "PBEsol": "Nb site", "RPBE": "Nb site", "optB86b-vdW": "Nb site"}, "each route's highest saddle over the guest on its lowest site, eV": {"by Al vacancies": {"r²SCAN": 3.05, "PBEsol": 2.97, "RPBE": 2.65, "optB86b-vdW": 2.82}}}, "Al-rich": {"lowest of these sites": {"r²SCAN": "Nb site", "PBEsol": "Nb site", "RPBE": "Nb site", "optB86b-vdW": "Nb site"}, "each route's highest saddle over the guest on its lowest site, eV": {"by Al vacancies": {"r²SCAN": 6.26, "PBEsol": 5.8, "RPBE": 5.43, "optB86b-vdW": 5.62}}}}, "notes_on_the_results": {"doubts": ["The route by Al vacancies has doubts, which its own record lists."]}, "run_times": ["r²SCAN relaxation of the perfect supercell, in our DFT code (108 atoms): 38 s on 16 vCPUs (AMD EPYC).", "r²SCAN single points at the full cutoff, on the fine mesh with a search for lower electronic states, and on the coarse mesh, in our DFT code, 3 runs (108 atoms): 23 to 30 s each on one H100.", "single points in PBEsol, RPBE, optB86b-vdW, in our DFT code, 3 runs (108 atoms): 10 to 12 s each on one H100.", "relaxations of a reference crystal or molecule in each functional, in our DFT code, 8 runs (1 to 4 atoms): 5 to 50 s each on 8 vCPUs (AMD EPYC, Intel Xeon).", "a search for single sites' forms with the learned potential PET-OMat-S 1.0, which only proposes structures, 2 runs (108 atoms): 37 to 55 s each on 4 vCPUs (AMD EPYC).", "r²SCAN relaxations of one site, in our DFT code, 2 runs (108 atoms): 99 to 272 s each on 8 vCPUs (AMD EPYC, Intel Xeon)."]}